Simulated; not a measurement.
{"material": "amorphous SiO₂/largely crystalline HfO₂ with an oxide layer of 75% Tb and 25% Ca", "family": "dipole layers between amorphous silica and largely crystalline hafnia", "design": {"dopant": "Tb", "codopant": "Ca", "share": 25}, "added_cations_1e14_per_cm2": {"Ca": 1.81, "Tb": 5.44}, "method": "Learned potentials made this structure. NEP89 quenched the two films, and PET-MAD relaxed them, and then, with every mass set to 25 u, melted the middle of the stack at 5000 K, held it at 3200 K for 4.5 ps, cooled it to 1400 K in 9 ps and then to 100 K, and relaxed it. r²SCAN in our DFT code at 500 eV (PAW, Γ point, dipole correction) then relaxed it for up to 12 steps, towards 0.12 eV/Å. Atoms tagged 0 stayed where the potentials put them, and those tagged 2 moved as one body. The undoped stacks' and crystalline oxides' values were calculated beforehand in our DFT code, with the same PAW files. A threshold shift is the vacuum step of a blank, which is the same stack with a layer of HfO₂, less this stack's. The learned potential is poor for open 4f shells, so it melted Y in place of Tb, and only the DFT relaxation tells the two apart. There Tb is trivalent, with its 4f electrons held in the core, so their levels are left out of the gap.", "check_against_measurements": "This method missed its check: for six elements, differences between mean shifts were 0.32 V off, where 0.25 was allowed and predicting no change gives 0.44. That supports a large change's direction, and not its size. The other quantities are unchecked. No measured shift was compared for Ca. No measured shift was compared for Tb.", "limits": "There is no silicon channel, gate metal or fixed charge, and the layer was put at the interface by hand. The potentials have no explicit long-range electrostatics. PET-MAD's energies favour large dipoles more than r²SCAN's do, so it probably exaggerates differences between layers. The slab's free faces can set its gap. The melt's height is fixed by an assumed volume for each oxide, which the added thickness mostly repeats.", "note": "This is one small glass. Its step scatters from glass to glass by 0.6 to 1.2 V, depending on the layer, so only the mean of many is a prediction. A state's shares are as our DFT code divides it among the atoms, and another division would give other shares.", "caution": "Some of these results are doubtful; see the notes after them.", "zero_of_the_shifts": "The blank only adds HfO₂ to HfO₂, which should shift nothing, yet its vacuum step lies 0.26 ± 0.05 V from that of the stack with no layer, for an unknown cause. So the zero of these shifts is unsure by about that much, and those from the blank were mostly more negative than the measured ones.", "threshold_shift_of_all_cells_V": {"mean": -0.544, "standard_error": 0.074, "cells": 127, "mean_from_the_stack_with_no_layer": -0.282}, "r2SCAN": {"vacuum_step_hafnia_less_silica_eV": -0.154, "slab_gap_eV": 4.137, "highest_filled_state_shares": {"O": 0.95, "Si": 0.0, "Hf": 0.03, "Tb": 0.02, "Ca": 0.0}, "lowest_empty_state_shares": {"O": 0.61, "Si": 0.37, "Hf": 0.0, "Tb": 0.0, "Ca": 0.02}, "threshold_shift_V": -1.464, "largest_force_left_eV_per_angstrom": 0.101, "dopants": {"Ca": {"effective_coordination_number": 4.87, "oxygen_bond_angstrom": 2.335, "share_of_its_oxygens_on_Si": 0.58, "share_of_its_oxygens_on_Hf": 0.42}, "Tb": {"effective_coordination_number": 5.43, "oxygen_bond_angstrom": 2.284, "share_of_its_oxygens_on_Si": 0.56, "share_of_its_oxygens_on_Hf": 0.44}}, "Si_O_Si_bridges": 41, "oxygens_on_one_Si": 14, "O_O_bonds": 0}, "structure_from_the_learned_potentials": {"cell_angstrom": [10.5, 10.5, 29.0], "elements": "O O O O O O Si Si O Si Si O Si Si O O O Si O O O O O Si O Si O O O O O O Si O O Si Si Si O Si O O O O Si O O O Si O O Si Si Si O Si O O O Si O Si O O O Si O O O Si O O O Hf O Hf O O Hf O O O O O Hf Hf O O O O O O Hf O Hf O O O O Hf O O O O O O Hf Hf Hf Hf O O Hf O O O Hf Hf O O O Hf O O O Hf Hf Hf O Hf O O O Hf Hf O O Hf O O O O O Hf O O Tb Tb O Ca Tb Ca Tb O O O O O O Tb Tb O O", "tags": "0100101101011100000011111000011001011101100101010000111000100011111111112112211222121222121121121111222111121211222221222121222221211211121121111111111111111111111", "positions_angstrom": [[6.141, 8.973, 7.341], [9.943, 4.837, 12.116], [9.391, 1.949, 9.1], [10.166, 5.298, 6.294], [0.828, 7.667, 9.89], [6.963, 2.756, 8.453], [8.329, 3.168, 9.208], [9.589, 1.249, 12.486], [1.742, 6.793, 5.522], [4.251, 8.821, 10.61], [8.683, 5.002, 6.901], [8.88, 0.507, 11.207], [5.961, 5.326, 12.762], [5.903, 0.039, 15.506], [5.403, 3.307, 6.495], [3.148, 7.397, 7.699], [1.824, 9.548, 8.024], [3.17, 6.574, 6.295], [3.683, 3.306, 8.473], [4.172, 9.455, 9.09], [4.868, 9.707, 11.757], [6.334, 6.984, 15.868], [5.896, 6.903, 13.245], [2.735, 3.712, 9.76], [4.88, 7.366, 10.235], [0.199, 6.823, 6.045], [8.494, 9.266, 6.617], [4.538, 7.1, 5.566], [6.724, 8.22, 5.045], [2.864, 2.695, 11.057], [1.651, 3.874, 13.13], [7.877, 6.436, 6.679], [0.592, 8.653, 8.611], [1.222, 3.906, 9.367], [10.077, 9.801, 9.094], [9.03, 0.414, 9.6], [1.298, 7.878, 11.498], [5.102, 6.699, 16.914], [7.638, 0.006, 8.855], [6.594, 7.798, 14.401], [0.248, 8.694, 12.323], [3.407, 5.007, 6.546], [8.854, 4.558, 8.474], [1.418, 6.31, 11.98], [5.357, 8.448, 5.984], [5.079, 4.356, 13.645], [4.016, 9.436, 6.326], [2.609, 1.401, 13.484], [8.147, 7.855, 5.835], [7.968, 3.675, 6.215], [6.979, 1.038, 6.507], [7.304, 10.127, 7.328], [1.972, 2.418, 12.401], [4.858, 5.786, 9.944], [7.54, 4.926, 13.022], [4.506, 4.257, 7.462], [0.11, 7.644, 7.447], [5.345, 5.358, 8.375], [9.548, 0.446, 13.865], [3.329, 9.028, 7.774], [9.567, 7.525, 5.067], [6.842, 2.643, 6.843], [8.135, 3.679, 10.708], [8.75, 2.59, 12.977], [2.749, 8.578, 11.359], [8.556, 3.992, 12.237], [3.373, 5.186, 10.161], [8.198, 7.809, 14.473], [5.79, 5.194, 11.141], [0.77, 5.23, 13.048], [2.014, 8.643, 14.679], [0.527, 1.771, 11.954], [10.412, 3.547, 23.953], [3.414, 9.258, 18.752], [10.343, 7.75, 19.526], [10.41, 10.237, 22.428], [5.161, 9.119, 22.14], [6.795, 7.794, 20.104], [5.164, 6.623, 19.894], [5.16, 6.397, 21.941], [5.161, 3.867, 22.131], [6.909, 3.548, 23.95], [7.002, 2.49, 20.046], [8.66, 9.122, 22.135], [5.239, 1.461, 19.851], [6.91, 4.986, 22.421], [10.413, 6.353, 23.893], [10.408, 1.104, 23.904], [10.375, 2.514, 19.872], [1.66, 9.117, 22.136], [10.444, 5.314, 20.289], [3.43, 5.225, 20.11], [1.66, 7.645, 23.524], [3.308, 10.47, 20.356], [3.369, 3.831, 18.387], [8.661, 3.872, 22.139], [10.266, 7.762, 16.485], [1.786, 10.453, 18.261], [6.691, 1.421, 15.123], [6.918, 9.242, 18.564], [5.168, 1.146, 21.944], [8.66, 6.399, 21.938], [3.408, 8.793, 23.955], [6.954, 10.489, 20.274], [3.437, 7.764, 20.096], [10.41, 3.029, 16.333], [7.035, 3.883, 18.456], [1.66, 2.398, 23.529], [8.667, 6.578, 19.754], [5.16, 7.646, 23.527], [1.555, 5.215, 18.108], [8.536, 2.446, 18.072], [10.413, 4.984, 22.421], [3.411, 6.35, 23.897], [1.665, 6.394, 21.939], [10.409, 8.794, 23.952], [3.41, 10.231, 22.426], [0.07, 9.214, 17.948], [6.91, 6.354, 23.896], [6.911, 8.795, 23.953], [8.662, 1.152, 21.944], [1.63, 1.312, 19.853], [1.662, 3.865, 22.135], [8.761, 10.182, 18.45], [3.412, 3.544, 23.952], [3.412, 4.983, 22.422], [8.66, 7.649, 23.523], [5.162, 2.4, 23.526], [3.413, 1.102, 23.896], [8.721, 1.23, 19.828], [1.657, 1.145, 21.946], [5.82, 9.244, 14.392], [6.86, 9.902, 16.627], [6.911, 10.237, 22.428], [10.457, 3.711, 18.216], [10.492, 0.022, 20.301], [6.897, 5.217, 20.148], [8.661, 2.399, 23.53], [5.048, 7.956, 17.999], [3.452, 2.469, 19.97], [6.915, 1.105, 23.904], [0.414, 5.88, 14.463], [7.07, 4.24, 16.418], [1.584, 6.544, 19.716], [10.401, 10.45, 16.304], [4.321, 0.415, 15.528], [8.507, 6.307, 16.269], [8.87, 1.49, 15.975], [3.425, 3.452, 16.413], [1.943, 1.746, 16.034], [1.779, 6.844, 16.0], [0.043, 5.479, 9.902], [10.271, 8.956, 14.456], [1.74, 2.606, 18.219], [5.27, 2.863, 18.226], [8.872, 5.125, 18.232], [5.097, 10.432, 18.527], [3.837, 6.447, 16.046], [1.944, 7.931, 18.029], [5.346, 3.236, 15.448], [3.551, 9.867, 13.574], [8.024, 7.542, 17.999], [5.286, 5.508, 18.054]]}, "structure_after_r2SCAN": {"cell_angstrom": [10.5, 10.5, 29.0], "elements": "O O O O O O Si Si O Si Si O Si Si O O O Si O O O O O Si O Si O O O O O O Si O O Si Si Si O Si O O O O Si O O O Si O O Si Si Si O Si O O O Si O Si O O O Si O O O Si O O O Hf O Hf O O Hf O O O O O Hf Hf O O O O O O Hf O Hf O O O O Hf O O O O O O Hf Hf Hf Hf O O Hf O O O Hf Hf O O O Hf O O O Hf Hf Hf O Hf O O O Hf Hf O O Hf O O O O O Hf O O Tb Tb O Ca Tb Ca Tb O O O O O O Tb Tb O O", "tags": "0100101101011100000011111000011001011101100101010000111000100011111111112112211222121222121121121111222111121211222221222121222221211211121121111111111111111111111", "positions_angstrom": [[6.141, 8.973, 7.341], [10.035, 4.812, 12.023], [9.391, 1.949, 9.1], [10.166, 5.298, 6.294], [0.955, 7.647, 9.833], [6.963, 2.756, 8.453], [8.331, 3.16, 9.205], [9.77, 1.155, 12.4], [1.742, 6.793, 5.522], [4.415, 8.77, 10.55], [8.683, 5.002, 6.901], [8.91, 0.487, 11.187], [6.144, 5.3, 12.634], [6.364, -0.027, 15.208], [5.403, 3.307, 6.495], [3.148, 7.397, 7.699], [1.824, 9.548, 8.024], [3.17, 6.574, 6.295], [3.683, 3.306, 8.473], [4.172, 9.455, 9.09], [5.089, 9.682, 11.634], [6.824, 6.836, 15.517], [6.23, 6.899, 12.964], [2.819, 3.713, 9.804], [5.066, 7.345, 10.132], [0.199, 6.823, 6.045], [8.494, 9.266, 6.617], [4.538, 7.1, 5.566], [6.724, 8.22, 5.045], [3.018, 2.609, 10.997], [1.744, 3.768, 12.995], [7.877, 6.436, 6.679], [0.592, 8.653, 8.611], [1.296, 3.95, 9.477], [10.077, 9.801, 9.094], [9.035, 0.415, 9.588], [1.486, 7.836, 11.43], [5.574, 6.614, 16.551], [7.638, 0.006, 8.855], [7.038, 7.726, 14.1], [0.462, 8.747, 12.163], [3.407, 5.007, 6.546], [8.854, 4.558, 8.474], [1.512, 6.264, 11.915], [5.357, 8.448, 5.984], [5.169, 4.414, 13.489], [4.016, 9.436, 6.326], [2.791, 1.301, 13.39], [8.147, 7.855, 5.835], [7.968, 3.675, 6.215], [6.979, 1.038, 6.507], [7.304, 10.127, 7.328], [2.116, 2.3, 12.316], [4.973, 5.76, 9.939], [7.663, 4.767, 13.037], [4.506, 4.257, 7.462], [0.11, 7.644, 7.447], [5.345, 5.358, 8.375], [9.746, 0.325, 13.743], [3.329, 9.028, 7.774], [9.567, 7.525, 5.067], [6.842, 2.643, 6.843], [8.182, 3.593, 10.724], [9.046, 2.536, 12.96], [2.976, 8.426, 11.323], [8.706, 3.9, 12.214], [3.511, 5.151, 10.247], [8.637, 7.697, 14.108], [6.015, 5.147, 11.014], [0.887, 5.135, 12.937], [2.354, 8.468, 14.409], [0.707, 1.615, 11.817], [10.955, 3.375, 23.565], [3.96, 9.151, 18.364], [10.846, 7.606, 19.201], [10.954, 10.065, 22.04], [5.704, 8.947, 21.753], [7.322, 7.675, 19.77], [5.695, 6.506, 19.526], [5.703, 6.225, 21.553], [5.704, 3.695, 21.743], [7.452, 3.376, 23.563], [7.516, 2.36, 19.713], [9.204, 8.95, 21.747], [5.776, 1.322, 19.482], [7.454, 4.814, 22.034], [10.956, 6.181, 23.505], [10.952, 0.932, 23.517], [10.897, 2.343, 19.572], [2.203, 8.945, 21.748], [10.996, 5.133, 19.888], [3.97, 5.094, 19.753], [2.203, 7.473, 23.137], [3.856, 10.326, 19.975], [3.902, 3.727, 18.073], [9.205, 3.7, 21.751], [10.714, 7.703, 16.278], [2.39, 10.403, 17.854], [7.049, 1.374, 14.747], [7.446, 9.113, 18.193], [5.711, 0.974, 21.556], [9.204, 6.228, 21.551], [3.951, 8.621, 23.567], [7.475, 10.348, 19.906], [3.986, 7.64, 19.711], [10.877, 2.961, 16.069], [7.559, 3.758, 18.129], [2.204, 2.226, 23.142], [9.164, 6.474, 19.372], [5.703, 7.474, 23.14], [2.082, 5.149, 17.747], [9.063, 2.354, 17.804], [10.956, 4.812, 22.034], [3.954, 6.178, 23.509], [2.208, 6.222, 21.551], [10.952, 8.622, 23.564], [3.954, 10.059, 22.039], [0.628, 9.182, 17.703], [7.453, 6.182, 23.508], [7.454, 8.623, 23.566], [9.205, 0.98, 21.556], [2.186, 1.194, 19.49], [2.206, 3.693, 21.747], [9.261, 10.054, 18.11], [3.955, 3.373, 23.564], [3.955, 4.811, 22.034], [9.203, 7.478, 23.136], [5.705, 2.228, 23.138], [3.956, 0.931, 23.508], [9.235, 1.092, 19.478], [2.2, 0.973, 21.559], [6.276, 9.169, 14.135], [7.444, 9.923, 16.275], [7.454, 10.065, 22.041], [10.962, 3.621, 17.965], [11.074, -0.174, 19.846], [7.405, 5.085, 19.768], [9.204, 2.227, 23.142], [5.595, 7.863, 17.628], [4.005, 2.333, 19.622], [7.458, 0.933, 23.516], [0.53, 5.741, 14.373], [7.631, 4.081, 16.088], [2.103, 6.44, 19.366], [10.908, 10.432, 16.068], [4.763, 0.251, 15.345], [9.021, 6.114, 15.878], [9.26, 1.437, 15.721], [3.868, 3.382, 16.112], [2.34, 1.65, 15.81], [2.175, 6.668, 15.766], [0.066, 5.524, 9.862], [10.63, 8.902, 14.333], [2.242, 2.556, 17.945], [5.8, 2.745, 17.846], [9.378, 5.018, 17.888], [5.644, 10.315, 18.147], [4.291, 6.502, 15.68], [2.434, 7.853, 17.721], [5.795, 3.196, 15.183], [3.866, 9.775, 13.483], [8.465, 7.386, 17.632], [5.743, 5.392, 17.652]]}, "notes_on_the_results": {"known_limit": "Where our DFT code holds a lanthanide's 4f shell in the core, it uses pslibrary's PAW files with an added f projector. That projector was set by agreement with VASP, so a repeat in VASP isn't wholly independent. "}, "run_times": ["melt and quench of 2 cells with the learned potential PET-MAD, 64 runs (163 atoms): 2,043 to 5,479 s each on 4 vCPUs (AMD EPYC, Intel Xeon).", "r²SCAN relaxation in our DFT code, 127 runs (163 atoms): 131 to 1,026 s each on 16 vCPUs (AMD EPYC, Intel Xeon).", "HSE06 single point in our DFT code, 4 runs (163 atoms): 568 to 912 s each on 16 vCPUs (AMD EPYC, Intel Xeon)."]}